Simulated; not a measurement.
{"formula": "LaAc(BO3)2", "space_group": "C2/c", "property": "orbital make-up of the electronic states", "method": {"name": "r²SCAN, with Löwdin's projections of the states", "program": "our DFT code", "known_error": "In our tests on 61 crystals, our DFT code and VASP agreed within 0.05 eV on a centre and 1 point on a share nine times in ten, but another choice of orbitals often changes a share by 10 to 60% of itself, and typically moves a centre by 0.1 eV, or by 0.3 for an early metal's d and 0.7 for a metal's p."}, "notes": ["Our DFT code projects the states on free atoms' orbitals, made orthogonal by Löwdin's method, and our own script averages over energy, so counts and shares are approximate.", "A shell's centre is the mean energy of the middle 80% of its filled states, over all its element's atoms, and its marks are the means around their 10% and 90% points. Its count includes its share of the bonds, so a formally empty shell has one too.", "What a shell has below the lowest energy that is counted, as in the 2s bands of N, O and F, is left out, so its count can be short.", "Energies are from the valence-band top, and states are counted down to −12 eV. A shell may have gaps between its marks, so its centre is a mean and needn't be a level. Weight in a distant band can pull a mark far out, and the centre too.", "The shares of the highest filled and the lowest empty state are means over any states that are degenerate with them. Those within 0.3 eV can differ, since a flatter band nearby can outweigh that state.", "The rest of the states lies in shells that aren't named, such as most elements' outer s, or in no orbital, as between the atoms. At the lowest empty state it is so large that the named shells are a poor description. Most metals' empty p shells aren't projected on, so their neighbours' counts and shares take in part of that weight.", "The d shells of La and Ac are wide enough to take in part of the neighbours' states, so their weight in the filled states can be too high.", "The f shell of La is empty in the free atom, so its count is mixed in from other states, and its weight in the filled states depends much on the projection.", "The f shell of Ac is empty in the free atom, so its count is mixed in from other states, and its weight in the filled states depends much on the projection.", "r²SCAN puts the empty f levels of La too low, so their share of the lowest empty states can be too high.", "The values leave out spin–orbit coupling.", "The remaining notes are on the crystal's structure and ground state.", "The gap in r²SCAN is typically 20 to 30% too narrow, by our tests."], "structure": {"cell": {"a": 8.592, "b": 9.926, "c": 6.813, "beta": 110.66}, "sites": [["La", "4e", 0, 0.0992, 0.25], ["Ac", "4e", 0, 0.6516, 0.25], ["B", "8f", 0.2431, 0.3862, 0.2138], ["O", "8f", 0.1026, 0.1189, 0.6294], ["O", "8f", 0.1572, 0.269, 0.1445], ["O", "8f", 0.1879, 0.4941, 0.6114]], "relaxed_in": "r²SCAN", "starting_structure": "a calculated one from the Alexandria database"}, "values": {"filled_shells": {"La 5d": {"electrons_per_atom": 1.1, "centre_eV": -3.04, "lower_mark_eV": -5.4, "upper_mark_eV": -1.0}, "La 4f": {"electrons_per_atom": 0.2, "centre_eV": -1.9, "lower_mark_eV": -4.7, "upper_mark_eV": -0.5}, "Ac 6d": {"electrons_per_atom": 1.0, "centre_eV": -2.75, "lower_mark_eV": -5.0, "upper_mark_eV": -1.0}, "Ac 5f": {"electrons_per_atom": 0.4, "centre_eV": -2.27, "lower_mark_eV": -4.9, "upper_mark_eV": -0.6}, "B 2p": {"electrons_per_atom": 1.0, "centre_eV": -4.08, "lower_mark_eV": -4.7, "upper_mark_eV": -3.2}, "O 2p": {"electrons_per_atom": 4.8, "centre_eV": -2.41, "lower_mark_eV": -5.0, "upper_mark_eV": -0.7}}, "shares_within_0.3_eV_of_the_valence_band_top_percent": {"O 2p": 94, "Ac 5f": 1, "La 4f": 1, "Ac 6d": 1, "La 5d": 1, "the rest": 1}, "shares_within_0.3_eV_of_the_conduction_band_bottom_percent": {"La 4f": 68, "La 5d": 13, "B 2p": 5, "O 2p": 4, "Ac 6d": 4, "Ac 5f": 2, "the rest": 4}, "shares_of_the_highest_filled_state_percent": {"O 2p": 96, "Ac 5f": 1, "La 4f": 1, "Ac 6d": 1, "the rest": 1}, "shares_of_the_lowest_empty_state_percent": {"La 4f": 11, "B 2p": 6, "La 5d": 5, "Ac 5f": 2, "Ac 6d": 2, "O 2p": 2, "the rest": 73}}, "ground_state": {"method": "r²SCAN", "program": "our DFT code", "energy_above_hull_meV_per_atom": 31, "magnetic_order": "none"}, "run_times": {"this_property": ["Our DFT code, r²SCAN single point with density of states (20 atoms, 4×4×4 k-mesh, 9×9×9 k-mesh for the density of states): 51 s on 16 vCPUs (Intel Xeon)."]}}